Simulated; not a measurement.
{"formula": "LaScTeO6", "space_group": "P-31c", "property": "surface energy and band edges", "of": {"face": "(1 0 -1 2)", "termination": "O, with 2 O at 0.12 Å beneath it as cut"}, "method": {"name": "r²SCAN on a slab, with HSE06 for the band edges that are marked so", "program": "dft", "known_error": "In our tests on ten faces, ionisation energies were on average 0.4 eV off in HSE06 and 0.8 in r²SCAN, and up to 1.1 and 1.7 too low (MgO), and seven faces' affinities 0.3 and 0.4 eV off on average, and up to 0.9 and 1.2; the surface energy is untested."}, "notes": ["The band edges are the crystal's own, and leave out the face's states in the gap.", "The cut breaks 5.4 La–O (2.46 Å), 2.7 Sc–O (2.11 Å) and 2.7 Te–O (1.93 Å) bonds per nm², for the two new faces together.", "The slab is bare and stoichiometric. A learned potential (PET-OMat) chose its cut and starting positions, from which r²SCAN relaxed it, with its middle held. A reconstruction may have been missed.", "The values leave out spin–orbit coupling.", "The remaining notes are on the crystal's structure and ground state.", "The gap in r²SCAN is typically 20 to 30% too narrow, by our tests."], "values": {"surface_energy_J_per_m2": 1.04, "ionisation_energy_eV": 7.32, "electron_affinity_eV": 3.17, "ionisation_energy_hse06_eV": 8.13, "electron_affinity_hse06_eV": 2.82, "gap_at_face_eV": 2.87, "filled_surface_states_above_valence_top_eV": 0.49, "empty_surface_states_below_conduction_bottom_eV": 0.79, "tensile_surface_stress_averaged_over_directions_N_per_m": 1.0, "outer_atoms_move_out_from_slab_middle_A": {"O": -0.03}}, "structure": {"cell": {"a": 5.348, "c": 10.247}, "sites": [["La", "2b", 0, 0, 0], ["Sc", "2c", "1/3", "2/3", 0.25], ["Te", "2d", "2/3", "1/3", 0.25], ["O", "12i", 0.0249, 0.3809, 0.6437]], "relaxed_in": "r²SCAN", "starting_structure": "a calculated one from the Alexandria database", "slab": {"atoms": 90, "thickness_A": 17.2, "surface_cell": {"a": 5.35, "b": 13.81, "gamma": 90.0}}}, "ground_state": {"method": "r²SCAN", "program": "dft", "energy_above_hull_meV_per_atom": 7, "magnetic_order": "none"}, "run_times": {"this_property": ["The learned potential PET-OMat, first guess at the structure, which DFT may not use (18 atoms): 6 s on 4 vCPUs (AMD EPYC).", "The learned potential PET-OMat, screening and relaxations of candidate slabs, 3 runs (at most 128 atoms): from 2.9 min (1 face) to 10 min (13 faces) on 16 vCPUs (AMD EPYC), summing to 18 min.", "r²SCAN relaxation in a fixed cell, 5 runs (6 k-points, cell with vacuum): from 19 s (54 atoms, 6 steps) to 57 s (90 atoms, 7 steps) on 16 vCPUs (AMD EPYC), summing to 3.2 min.", "r²SCAN single point, 8 runs: from 10 s (54 atoms, 3 k-points, cell with vacuum) to 45 s (90 atoms, 8 k-points, cell with vacuum) on 16 vCPUs (AMD EPYC), summing to 3.0 min.", "r²SCAN single point, 2 runs (18 atoms): 16 s (56 k-points) and 16 s (48 k-points) on 4 vCPUs (AMD EPYC).", "r²SCAN single point with band energies, 2 runs (90 atoms, 8 k-points, bands at 22 k-points, cell with vacuum): 78 to 97 s each on 16 vCPUs (AMD EPYC).", "r²SCAN single point with band energies (18 atoms, 32 k-points, bands at 1 k-point): 9 s on 4 vCPUs (AMD EPYC).", "HSE06 single point (18 atoms, 32 k-points): 12 s on 16 vCPUs (AMD EPYC).", "HSE06 single point, 2 runs (54 atoms, cell with vacuum): 75 s (3 k-points) and 84 s (6 k-points) on 16 vCPUs (AMD EPYC).", "Together these used 8.1 vCPU-hours.", "These runs were for 3 cuts of its faces together."]}}